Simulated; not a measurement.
{"formula": "Na6HgCl8", "space_group": "Fm-3m", "property": "spin–orbit splittings at the band edges", "method": {"name": "r²SCAN with spin–orbit coupling", "program": "dft", "known_error": "In our tests on 11 semiconductors with no atom heavier than tellurium, r²SCAN's split-off energies were typically 5% under the measured ones (in Carrier and Wei, arXiv:cond-mat/0403409), while its gaps are usually too narrow, and its spin splittings have had only one test against measurement (Sakano et al., arXiv:1205.3005)."}, "notes": ["The bands, and so the gap, were made self-consistent with spin–orbit coupling, with no atom moved.", "The crystal has an inversion, which with time reversal keeps every level twofold, so no band's spins are split.", "The remaining notes are on the crystal's structure and ground state.", "The gap of a halide in r²SCAN is typically 25 to 35% too narrow, by our tests."], "structure": {"cell": {"a": 11.231}, "sites": [["Na", "24d", 0, 0.25, 0.25], ["Hg", "4a", 0, 0, 0], ["Cl", "8c", 0.25, 0.25, 0.25], ["Cl", "24e", 0.24, 0, 0]], "relaxed_in": "r²SCAN", "starting_structure": "a calculated one, made by putting other elements into a structure from the Materials Project or the Crystallography Open Database and relaxing it with the learned potential PET-OMat"}, "values": {"r²SCAN_gap_without_the_coupling_eV": 3.17, "r²SCAN_gap_with_the_coupling_eV": 3.14, "valence_top_at": "Γ", "conduction_bottom_at": "Γ", "valence_spin_splitting_meV": 0, "valence_spin_splitting_coefficient_α_eV_Å": 0, "conduction_spin_splitting_meV": 0, "conduction_spin_splitting_coefficient_α_eV_Å": 0}, "ground_state": {"method": "r²SCAN", "program": "dft", "energy_above_hull_meV_per_atom": 3, "magnetic_order": "none"}, "notes_on_the_results": {"notes": ["Without the coupling, neither edge is a threefold level that lies clear of the other bands, so no split-off energy is given."]}, "run_times": {"this_property": ["r²SCAN+SOC single point with band energies (15 atoms, 3×3×3 k-mesh, with a search for the band edges over many further k-points): 6 s on 16 vCPUs (Intel Xeon)."]}}